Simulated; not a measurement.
{"formula": "La4SnAs2S", "space_group": "P2/m", "property": "Mössbauer parameters", "of": {"nucleus": "119Sn"}, "method": {"name": "r²SCAN+rVV10", "program": "dft", "known_error": "In our tests its isomer shifts missed 27 measured ones by 0.12 mm/s on average, and its splittings were typically a quarter off, and too large for tin(II)."}, "notes": ["The parameters are for atoms at rest. Velocities are for the γ ray of 23.87 keV. The splitting has the sign of eQVzz, for the excited level's tabulated quadrupole moment Q of −132 mb (Stone, IAEA, INDC(NDS)-0833, 2021).", "The isomer shift is against CaSnO₃ or SnO₂, from the density at the nucleus by a straight line that is fitted to the measured shifts of 27 sites. How well it ranks similar crystals hasn't been tested.", "Spin–orbit coupling is left out, which can move the gradients at and beside Sn. In our tests it moved some heavy elements' by next to nothing, and Bi's in Bi₂Se₃ by over half."], "structure": {"cell": {"a": 7.606, "b": 4.37, "c": 7.629, "beta": 109.28}, "sites": [["La", "2m", 0.2524, 0, 0.7442], ["La", "2n", 0.2603, 0.5, 0.259], ["Sn", "1a", 0, 0, 0], ["As", "1f", 0, 0.5, 0.5], ["As", "1g", 0.5, 0, 0.5], ["S", "1e", 0.5, 0.5, 0]], "relaxed_in": "r²SCAN+rVV10", "starting_structure": "a calculated one from the Alexandria database"}, "values": {"sites": {"Sn": {"isomer_shift_mm_per_s": 2.09, "quadrupole_splitting_mm_per_s": -0.51, "Vzz_1e21_V_per_m2": 6.12, "asymmetry": 0.24, "Vzz_axis": "along b"}}}, "ground_state": {"method": "r²SCAN+rVV10", "program": "dft", "energy_above_hull_meV_per_atom": 69, "magnetic_order": "none"}, "notes_on_the_results": {"notes": ["By Löwdin's projections, Sn's valence shell holds 1.39 s and 3.13 p electrons, of which the p orbital along the axis of Vzz holds 0.99 electrons, and the two across it 1.07 each on average. These counts move charge from anions to cations, so they compare only between sites with like neighbours, and to about 0.03 electron. In our tests an imbalance of under 0.2 electron followed the gradient poorly. In a few test crystals an s electron was worth about +3.6 mm/s of shift, and a p electron −0.4."]}, "run_times": {"this_property": ["r²SCAN+rVV10 single point with electric field gradients, 2 runs (8 atoms): 18 s (768 k-points) and 41 s (1,760 k-points) on 16 vCPUs (AMD EPYC).", "r²SCAN+rVV10 single point (8 atoms, 384 k-points): 17 s on 16 vCPUs (AMD EPYC).", "Together these used 20 vCPU-minutes."]}}